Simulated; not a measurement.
{"formula": "GaSb4Te7", "space_group": "P-3m1", "property": "optical response and colour of a metal", "method": {"name": "r²SCAN+rVV10", "program": "dft", "known_error": "In our tests on 21 metals, its reflectance near 633 nm missed the measured one by 4 percentage points in the median, but by 19 to 28 in copper, TiN and AuAl₂, and in an earlier test by 38 in VN."}, "notes": ["The spectrum is that of independent particles, without local fields or spin–orbit coupling. The free electrons' damping isn't calculated, but taken as 0.1 eV. The transitions between bands are smeared by 0.1 eV, and their lifetimes, which would smooth peaks and dips, are left out.", "A reflectance is a flat surface's at normal incidence, and the colour is that of its mirror reflection in daylight. They and ε are means over polarisations. The film is free-standing and has that mean ε, and the sunlight is AM1.5G. The sphere is far smaller than the wavelength, and a value for a range is a mean over photon energy.", "Local fields would change ε most for light polarised perpendicular to its layers.", "The lowest plasmon is taken as the first energy at which ε₁ rises through zero with an ε₂ under 2, or under 5 if that zero is sharp. The strongest peak of energy loss can lie far higher. Over 8 eV ε₁ often grazes zero, so the plasmon can be many eV wide, and another zero could have counted. Its energy hasn't been tested against measurement."], "values": {"unscreened_plasma_energy_of_free_electrons_eV": 1.56, "least_unscreened_plasma_energy_over_polarisations_eV": 0.97, "polarisation_of_plasmon_and_onset": "across c", "lowest_plasmon_eV": 16.3, "interband_onset_eV": null, "reflectance_percent": {"450 nm": 72, "550 nm": 68, "633 nm": 65, "650 nm": 65}, "permittivity_at_633_nm": {"ε1": 3.6, "ε2": 45}, "interband_ε2": {"0.5 eV": 29, "0.75 eV": 25, "1 eV": 28, "1.25 eV": 45, "1.5 eV": 48, "2 eV": 45, "3 eV": 17, "5 eV": 2.6}, "colour_CIELAB": {"L*": 86, "a*": -1, "b*": -4, "C*": 4}, "sunlight_absorbed_by_an_opaque_piece_percent": 35, "daylight_through_a_10_nm_film_percent": 8, "width_of_hyperbolic_range_eV": 0.0, "absorption_of_a_small_sphere_in_water_um2_per_um3": {"400 to 700 nm": 7.1, "700 to 1350 nm": 2.0}, "mean_interband_ε2_from_800_to_2500_nm": 35}, "structure": {"cell": {"a": 4.242, "c": 24.132}, "sites": [["Ga", "1a", 0, 0, 0], ["Sb", "2d", "1/3", "2/3", 0.1507], ["Sb", "2d", "1/3", "2/3", 0.4172], ["Te", "1b", 0, 0, 0.5], ["Te", "2c", 0, 0, 0.2224], ["Te", "2d", "1/3", "2/3", 0.6541], ["Te", "2d", "1/3", "2/3", 0.9316]], "relaxed_in": "r²SCAN+rVV10", "starting_structure": "a calculated one from the Alexandria database"}, "ground_state": {"method": "r²SCAN+rVV10", "program": "dft", "energy_above_hull_meV_per_atom": 40, "magnetic_order": "none"}, "notes_on_the_results": {"notes": ["The free electrons' plasma energy is 1.56 eV (1.8 across c and 1.0 along c). The plasmon is given for light polarised across c, where the crystal conducts best. That polarisation's ε₁ first rises through zero at 0.20 eV, but with an ε₂ of 37 that is too damped to count as a plasmon. The lowest zero that is sharp, or has little loss, is the plasmon at 16.30 eV. By axis, the lowest plasmons are: none under 8 eV (a zero at 0.20 eV is too damped) across c and 6.14 eV along c.", "Up to 8 eV, the mean ε₂ of the transitions between bands has local peaks of 28 at 0.6 eV, 51 at 1.7 eV and 5.8 at 7.2 eV. For light polarised across c, the ε₂ of the transitions between bands is already over 1 at 0.3 eV, the lowest energy that is looked at, so no onset is given. A clear window, in which it stays under 1 just above the plasmon, is looked for only where the plasmon lies under 5 eV.", "At 633 nm, by axis, ε is −1.5 + 42i across c and 14 + 50i along c.", "The absorption of a small sphere of it in water has no strong, clear peak between 0.5 and 5 eV, but rises to 192 μm² per μm³ by 5 eV. The sphere's plasmon needs ε₁ near −3.5 and a small ε₂.", "From 6.15 eV to 6.72 eV, ε₁ is negative for one polarisation and positive for another, and that is the widest of several such stretches. But to count as hyperbolic it has to be larger in size than ε₂ in both, and no such range is 0.05 eV wide. Within that stretch it comes nearest at 6.32 eV, where ε is −0.77 + 3.9i across c and 0.40 + 3.0i along c."]}, "run_times": {"this_property": ["r²SCAN+rVV10 single point with independent-particle optics (12 atoms, 200 k-points, 194 bands, k·p interpolation between the k-points): 37 s on 16 vCPUs (AMD EPYC)."]}}